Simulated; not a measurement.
{"formula": "Mn3Ge", "space_group": "Pm-3m", "property": "dilute substitutional solute", "of": {"solute": "Ga"}, "method": {"name": "r²SCAN supercell, relaxed in a fixed cell and corrected for its strain", "program": "dft", "known_error": "In pure non-magnetic metals, plain r²SCAN missed 22 measured heats of solution by 0.13 eV on average and up to 0.5, 32 changes of volume by 0.6 Å³ and up to 3.8, with transition metals' the worst, and 18 bindings with a vacancy by 0.07 eV and up to 0.2, and all three heats at saturation were 0.3 to 0.7 eV too high; no compound was checked; no magnet was checked in this functional."}, "notes": ["One atom of Ga took the place of one of Ge or Mn in an antiferromagnetic supercell of 64 atoms that repeats every 10.7 Å, and the atoms were relaxed in the fixed cell. Each of three unlike sites was calculated.", "The remaining notes are on the crystal's structure and ground state.", "A real form can lie above another if it is made at high pressure or temperature. DFT can also misrank two forms, as r²SCAN puts rutile above anatase, and hcp Co above bcc.", "A non-collinear magnetic order, of which none was calculated, may be lower.", "r²SCAN can give a metal moments that are too large, or that the real one lacks, and can choose the wrong order.", "r²SCAN's large moments on Mn made several metals' volumes over 5% too large in our tests."], "caution": "The crystal's structure or ground state is in some doubt; see the notes after the results.", "values": {"replaces": "Ge", "heat_of_solution_from_its_element_eV": -0.47, "chemical_potential_of_the_replaced_atom_for_that_heat_from_its_element_eV": -0.48, "heat_of_solution_at_saturation_eV": 0.08, "change_of_volume_Å3_per_solute_atom": 1.1}, "structure": {"cell": {"a": 3.809}, "sites": [["Mn", "3c", 0, 0.5, 0.5], ["Ge", "1a", 0, 0, 0]], "relaxed_in": "r²SCAN", "starting_structure": "a calculated one from the Materials Project"}, "ground_state": {"method": "r²SCAN", "program": "dft", "energy_above_hull_meV_per_atom": 21, "magnetic_order": "antiferromagnetic"}, "notes_on_the_results": {"notes": ["Its heat of solution on Ge is −0.47 eV, counted from α-Ga (space group Cmce), so dissolving it gives off heat. By these energies the host lies above a mixture of other phases, and so can't grow in equilibrium. The conditions that those would set stand in for its growth, with a chemical potential, counted from the element at 0 K, of −0.48 eV for Ge. The heat would be −0.05 eV on Mn and 0.07 eV on Mn. At saturation the heat on Ge is 0.08 eV, with chemical potentials, counted from the elements at 0 K, of −0.55 eV for Ga and −0.48 eV for Ge, in equilibrium with solid Mn₄Ge from our own calculations, solid Mn₅Ge₂ from the Materials Project and solid Mn₃Ga from the Materials Project. That heat depends on how stable solid Mn₄Ge really is, for which only a predicted structure was used. The higher the heat at saturation, the less dissolves. The host lies 21 meV per atom above its competing phases of other formulas, and is taken as level with them for the chemical potentials, which is a convention: setting them by the host and some of those phases could move a heat by many times that much.", "With the Ga on Ge, relaxing moves the nearest atoms: 12 Mn by under 0.01 Å. The Ga stays on the site, and as nearest neighbours has 12 Mn at 2.64 to 2.73 Å. By the cell's stress and the host's bulk modulus, each atom of Ga would swell the crystal by 1.1 Å³, or 8% of a mean atom's volume. The Ga has next to no moment.", "On Mn the Ga would change the volume by +3.1 Å³, and has 8 Mn at 2.66 Å and 4 Ge at 2.79 Å. On Mn it would change the volume by +2.4 Å³, and has 8 Mn at 2.64 to 2.70 Å and 4 Ge at 2.73 to 2.80 Å.", "No site between the atoms was calculated. Each cell was relaxed again after the Ga had been pushed 0.3 Å off its place, so that no symmetry could hold it. That gained no more than 0.02 eV. A lower form may still have been missed. Zero-point motion and the entropy of vibrations are left out.", "The remaining notes are on the crystal's structure and ground state.", "Another structure of this formula, one from our own calculations in space group I4/mmm, lies 15 meV per atom below the crystal.", "In its magnetic order, a distortion strains the crystal by up to 1.4% and shifts atoms by up to 0.07 Å, which is averaged out in the structure that is given."]}, "run_times": {"this_property": ["Choice of a supercell: 3 s on 16 vCPUs (AMD EPYC).", "r²SCAN single point, 6 runs (spin-polarised): from 14 s (8 atoms, 1,536 k-points) to 7.7 min (64 atoms, 192 k-points) on 16 vCPUs (AMD EPYC), summing to 17 min.", "r²SCAN relaxation in a fixed cell, 9 runs (64 atoms, 16 k-points, spin-polarised): from 66 s (3 steps) to 3.8 min (6 steps) on 16 vCPUs (AMD EPYC), summing to 20 min.", "Together these used 9.9 vCPU-hours.", "Its runs, timed or not, include those on the perfect crystal, but not any shared ones behind its elements' energies and its competing phases."]}}